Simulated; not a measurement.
{"formula": "CaPd4P2", "space_group": "Cmmm", "property": "plasma frequency and Fermi velocity", "method": {"name": "r²SCAN", "program": "The DFT code and BoltzTraP2 26.3.1", "known_error": "In our tests on 28 metals, its plasma frequencies missed the measured ones by 13% in the median and were mostly too high, most of all in the magnets Fe and FeSn, at 1.7 and 2.6 times the measured."}, "notes": ["BoltzTraP2 interpolated the bands from 318 irreducible k-points. The sums over the Fermi surface are at 300 K, without spin–orbit coupling. The plasma frequency is Drude's, unscreened. All electrons are taken to have one mean free path λ, which isn't calculated. Correlations that make electrons heavier are left out."], "caution": "The crystal's structure or ground state is in some doubt; see the notes after the results.", "structure": {"cell": {"a": 4.116, "b": 13.128, "c": 4.148}, "sites": [["Ca", "2a", 0, 0, 0], ["Pd", "4i", 0, 0.3291, 0], ["Pd", "4j", 0, 0.1756, 0.5], ["P", "4j", 0, 0.416, 0.5]], "relaxed_in": "r²SCAN", "starting_structure": "a calculated one from the Open Quantum Materials Database"}, "values": {"plasma_frequency_eV": 3.61, "rms_fermi_velocity_1e5_m_per_s": 4.75, "resistivity_times_mean_free_path_1e-16_ohm_m2": 20.3, "lowest_plasma_frequency_eV": 3.23, "highest_plasma_frequency_eV": 3.94, "resistivity_times_mean_free_path_along_best_axis_1e-16_ohm_m2": 18.0, "resistivity_times_mean_free_path_along_worst_axis_1e-16_ohm_m2": 23.6}, "ground_state": {"method": "r²SCAN", "program": "dft", "energy_above_hull_meV_per_atom": 31, "magnetic_order": "none"}, "notes_on_the_results": {"notes": ["The plasma frequency is 3.94 eV along b, 3.63 along a and 3.23 along c, with a root mean square of 3.61. On their own k-mesh, these sums have 0.35 states per eV and atom at the Fermi level.", "The resistivity times λ is 18.0 × 10⁻¹⁶ Ω m² along a, 20.0 along b and 23.6 along c, with a harmonic mean of 20.3.", "The remaining notes are on the crystal's structure and ground state.", "The crystal lies 31 meV per atom above another structure of this formula, one built by analogy with a form of CePt₄P₂, in space group Pnma."]}, "run_times": {"this_property": ["r²SCAN single point with band energies (7 atoms, 400 k-points, bands at 132 k-points): 19 s on 4 vCPUs (AMD EPYC).", "r²SCAN single point with band energies, 2 runs (7 atoms, 400 k-points): 9 s (bands at 318 k-points) and 9 s (bands at 320 k-points) on 16 vCPUs (AMD EPYC).", "BoltzTraP2, band interpolation and Boltzmann transport, 2 runs (7 atoms, 4 bands): 4 s (132 irreducible k-points) and 6 s (318 irreducible k-points) on 4 vCPUs (AMD EPYC).", "Together these used 6.7 vCPU-minutes."]}}